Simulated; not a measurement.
{"formula": "C18H20N2O4S2", "space_group": "P-1", "property": "refractive index and optical absorption", "method": {"name": "r²SCAN+rVV10 by independent particles, moved to HSE06's gap, without excitons, local fields, phonons or spin–orbit coupling", "program": "dft", "known_error": "In our tests on three crystals of molecules or rare-gas atoms the refractive index was 6 to 9% too high, partly because their relaxed cells are denser than the measured ones."}, "notes": ["Local fields, which are strong in a molecule or a molecular ion, would lower the index most along its bonds, and can halve the birefringence, though they hardly changed a carbonate's.", "The onsets rest on HSE06's gap, which is too narrow in such crystals, and leave out excitons, which lower a real edge and so take back much of that error, or reverse it. In our two tests, that gap lay 0.3 and 0.4 eV above the measured edge of absorption.", "Coordinates of k are in the reciprocal axes of the conventional cell.", "The remaining notes are on the crystal's structure and ground state.", "In a crystal of molecules, the gap in r²SCAN+rVV10 was typically 35 to 45% narrower than by G₀W₀ in our tests."], "structure": {"cell": {"a": 6.837, "b": 7.888, "c": 8.526, "alpha": 90.67, "beta": 68.83, "gamma": 88.21}, "sites": [["C", "2i", 0.0276, 0.066, 0.1738], ["C", "2i", 0.0696, 0.18, 0.6568], ["C", "2i", 0.116, 0.057, 0.7555], ["C", "2i", 0.1165, 0.8192, 0.3741], ["C", "2i", 0.1711, 0.5016, 0.7315], ["C", "2i", 0.2181, 0.0653, 0.2001], ["C", "2i", 0.2593, 0.943, 0.3024], ["C", "2i", 0.3789, 0.1874, 0.1206], ["C", "2i", 0.4678, 0.5871, 0.0446], ["H", "2i", -0.0036, 0.1619, 0.0952], ["H", "2i", 0.0115, 0.5457, 0.7492], ["H", "2i", 0.1503, 0.7226, 0.4508], ["H", "2i", 0.1819, 0.4475, 0.8456], ["H", "2i", 0.2619, 0.0605, 0.7781], ["H", "2i", 0.2816, 0.6027, 0.6849], ["H", "2i", 0.3241, 0.6358, 0.0276], ["H", "2i", 0.4042, 0.943, 0.3266], ["H", "2i", 0.4321, 0.5718, 0.1793], ["H", "2i", 0.5212, 0.1752, 0.1522], ["O", "2i", 0.2177, 0.405, 0.4244], ["O", "2i", 0.4572, 0.2762, 0.5542], ["N", "2i", 0.3606, 0.2997, 0.0206], ["S", "2i", 0.2495, 0.3415, 0.5721]], "relaxed_in": "r²SCAN+rVV10", "starting_structure": "a measured one from the Crystallography Open Database"}, "values": {"refractive_index_at_long_wavelengths": 1.8, "electronic_permittivity": 3.24, "refractive_index_at_589_nm": 1.86, "refractive_index_at_589_nm_by_polarisation": {"at 47° from c": 1.57, "at 19° from a": 1.86, "at 36° from b": 2.1}, "birefringence_at_long_wavelengths": 0.442, "birefringence_at_589_nm": 0.526, "abbe_number": 18, "onset_of_direct_absorption_at_1_per_μm_eV": 4.12, "onset_above_band_gap_eV": 0.18, "onset_of_direct_absorption_at_10_per_μm_eV": 4.13, "direct_absorption_at_589_nm_per_μm": 0, "efficiency_of_an_ideal_solar_cell_0.5_μm_thick_by_direct_absorption_percent": 0.0}, "ground_state": {"method": "r²SCAN+rVV10", "program": "dft", "energy_above_hull_meV_per_atom": 231, "magnetic_order": "none"}, "notes_on_the_results": {"notes": ["Every transition is moved up by 0.78 eV, which makes the least direct gap 4.12 eV, as in HSE06. The band gap in HSE06 is 3.94 eV, and without phonons nothing is absorbed between the two.", "The transition across r²SCAN+rVV10's least direct gap, at a point near k = (0.19, 0.24, 0.31), is allowed: its Kane energy 2|p|²/m is 1.50 eV, as a mean over polarisations.", "Some polarisation reaches 1 per μm at 4.12 eV, and at 4.36 eV all of them do, a spread of 0.24 eV. The first polarisation lies at 36° from b and the last at 48° from c, 89° apart.", "Up to 11 eV, the mean ε₂, smoothed by 0.1 eV, has peaks of 3.8 at 4.4 eV, 3.9 at 6.2 eV and 1.6 at 7.6 eV.", "The remaining notes are on the crystal's structure and ground state.", "Its volume ends 7% smaller than in the measured structure from which it began. The calculation leaves out thermal and zero-point expansion."]}, "run_times": {"this_property": ["HSE06 single point with band energies (46 atoms, 18 k-points, bands at 7 k-points): 22 s on 16 vCPUs (AMD EPYC).", "r²SCAN+rVV10 single point with independent-particle optics (46 atoms, 48 k-points, 176 bands, k·p interpolation between the k-points): 39 s on 16 vCPUs (AMD EPYC).", "r²SCAN+rVV10 single point with independent-particle optics (46 atoms, 48 k-points, 1 k-point for the optics, 64 empty bands): 19 s on 16 vCPUs (AMD EPYC).", "Together these used 21 vCPU-minutes."]}}